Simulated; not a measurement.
{"formula": "NiPtZn3Sn2", "space_group": "P6_3/mmc", "property": "dilute substitutional solute", "of": {"solute": "Se"}, "method": {"name": "r²SCAN supercell, relaxed in a fixed cell and corrected for its strain", "program": "dft", "known_error": "In pure non-magnetic metals, plain r²SCAN missed 22 measured heats of solution by 0.13 eV on average and up to 0.5, 32 changes of volume by 0.6 Å³ and up to 3.8, with transition metals' the worst, and 18 bindings with a vacancy by 0.07 eV and up to 0.2, and all three heats at saturation were 0.3 to 0.7 eV too high; no compound was checked."}, "notes": ["One atom of Se took the place of one of Zn or Sn or Pt or Ni in a supercell of 98 atoms that repeats every 11.2 Å, and the atoms were relaxed in the fixed cell. Each of five unlike sites was calculated.", "An element's sites are numbered in the order in which the structure lists them.", "The values leave out spin–orbit coupling."], "structure": {"cell": {"a": 4.224, "c": 15.436}, "sites": [["Ni", "2c", "1/3", "2/3", 0.25], ["Pt", "2a", 0, 0, 0], ["Zn", "2d", "1/3", "2/3", 0.75], ["Zn", "4e", 0, 0, 0.1716], ["Sn", "4f", "1/3", "2/3", 0.0797]], "relaxed_in": "r²SCAN", "starting_structure": "a calculated one, made by putting other elements into a structure from the Materials Project or the Crystallography Open Database and relaxing it with the learned potential PET-OMat"}, "values": {"replaces": "Zn", "site": ["Zn", "2d", "1/3", "2/3", 0.75], "heat_of_solution_from_its_element_eV": 0.21, "chemical_potential_of_the_replaced_atom_for_that_heat_from_its_element_eV": -0.17, "heat_of_solution_at_saturation_eV": 1.74, "change_of_volume_Å3_per_solute_atom": 6.4}, "ground_state": {"method": "r²SCAN", "program": "dft", "energy_above_hull_meV_per_atom": 7, "magnetic_order": "none"}, "notes_on_the_results": {"notes": ["Its heat of solution on Zn1 is 0.21 eV, counted from trigonal Se (space group P3_121). That is for the growth of the host that favours the solute most, with a chemical potential, counted from the element at 0 K, of −0.17 eV for Zn, in equilibrium with solid Ni₂Zn₃Sn₂ (structure by analogy) and solid NiSn. The heat would be 0.43 eV on Sn, 1.08 eV on Pt, 1.10 eV on Ni and 1.39 eV on Zn2, in the growth that favours each. So those differences needn't be site preferences. The Se prefers the site of Zn1 to that of Sn by 0.19 eV where the host is grown poorest in Zn, the site of Zn1 to that of Sn by 0.21 eV where it is poorest in Sn, and the site of Zn1 to that of Sn by 0.24 eV where it is poorest in Pt or Ni. At saturation the heat on Zn1 is 1.74 eV, with chemical potentials, counted from the elements at 0 K, of −1.53 eV for Se and −0.17 eV for Zn, in equilibrium with solid Ni₂Zn₃Sn₂ (structure by analogy), solid ZnSe from the Materials Project and solid NiSn. That heat depends on how stable solid Ni₂Zn₃Sn₂ really is, for which only a predicted structure was used. The higher the heat at saturation, the less dissolves.", "With the Se on Zn1, relaxing moves the nearest atoms: 3 Ni by 0.04 Å inwards; 6 Zn by 0.13 Å outwards. The Se stays on the site, and as nearest neighbours has 3 Ni at 2.40 Å and 6 Zn at 2.85 Å. By the cell's stress and the host's bulk modulus, each atom of Se would swell the crystal by 6.4 Å³, or 37% of a mean atom's volume. This state has no moments, and no run started with one on the solute.", "On Sn the Se would change the volume by −1.6 Å³, and has 1 Ni at 2.40 Å, 3 Zn at 2.73 Å and 3 Pt at 2.85 Å. On Pt it would change the volume by +12.8 Å³, and has 2 Zn at 2.73 Å and 6 Sn at 2.92 Å. On Ni it would change the volume by +23.0 Å³, and has 9 Zn at 2.56 to 2.98 Å and 2 Sn at 2.92 Å. On Zn2 it would change the volume by +10.9 Å³, and has 4 Zn at 2.39 to 2.77 Å, 3 Ni at 2.57 Å, 1 Pt at 2.99 Å and 3 Sn at 3.04 Å.", "No site between the atoms was calculated. Each cell was relaxed again after the Se had been pushed 0.3 Å off its place, so that no symmetry could hold it. That gained no more than 0.02 eV. A lower form may still have been missed. Zero-point motion and the entropy of vibrations are left out."]}, "run_times": {"this_property": ["Choice of a supercell: 2 s on 16 vCPUs (AMD EPYC).", "r²SCAN single point, 13 runs: from 11 s (14 atoms, 756 k-points) to 14 min (98 atoms, 108 k-points) on 16 vCPUs (Intel Xeon), summing to 61 min.", "r²SCAN relaxation in a fixed cell, 15 runs (98 atoms, 18 k-points): from 87 s (4 steps) to 7.5 min (5 steps) on 16 vCPUs (Intel Xeon), summing to 55 min.", "Together these used 31 vCPU-hours.", "Its runs, timed or not, include those on the perfect crystal, but not any shared ones behind its elements' energies and its competing phases."]}}